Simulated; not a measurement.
{"formula": "Ca2YScSe4", "space_group": "P2/m", "property": "optical response and colour of a metal", "method": {"name": "r²SCAN", "program": "dft", "known_error": "In our tests on 21 metals, its reflectance near 633 nm missed the measured one by 4 percentage points in the median, but by 19 to 28 in copper, TiN and AuAl₂, and in an earlier test by 38 in VN."}, "notes": ["The spectrum is that of independent particles, without local fields or spin–orbit coupling. The free electrons' damping isn't calculated, but taken as 0.1 eV. The transitions between bands are smeared by 0.1 eV, and their lifetimes, which would smooth peaks and dips, are left out.", "A reflectance is a flat surface's at normal incidence, and the colour is that of its mirror reflection in daylight. They and ε are means over polarisations. The film is free-standing and has that mean ε, and the sunlight is AM1.5G. The sphere is far smaller than the wavelength, and a value for a range is a mean over photon energy. The dip is the lowest clear local minimum from 390 to 750 nm, and its place is only rough.", "The lowest plasmon is taken as the first energy at which ε₁ rises through zero with an ε₂ under 2, or under 5 if that zero is sharp. The strongest peak of energy loss can lie far higher."], "values": {"unscreened_plasma_energy_of_free_electrons_eV": 3.99, "least_unscreened_plasma_energy_over_polarisations_eV": 3.21, "polarisation_of_plasmon_and_onset": "in the direction in which the crystal conducts best", "lowest_plasmon_eV": 1.94, "interband_onset_eV": null, "width_of_clear_window_above_plasmon_eV": 0.0, "reflectance_percent": {"450 nm": 10, "550 nm": 7, "633 nm": 18, "650 nm": 22}, "permittivity_at_633_nm": {"ε1": 0.13, "ε2": 2.1}, "dip_in_reflectance": {"wavelength_nm": 540, "reflectance_percent": 6}, "interband_ε2": {"0.5 eV": 1.5, "0.75 eV": 1.0, "1 eV": 2.9, "1.25 eV": 6.0, "1.5 eV": 3.4, "2 eV": 1.7, "3 eV": 0.59, "5 eV": 6.2}, "colour_CIELAB": {"L*": 35, "a*": 21, "b*": -5, "C*": 22}, "sunlight_absorbed_by_an_opaque_piece_percent": 60, "daylight_through_a_10_nm_film_percent": 86, "width_of_hyperbolic_range_eV": 0.1, "absorption_of_a_small_sphere_in_water_um2_per_um3": {"400 to 700 nm": 11, "700 to 1350 nm": 28}, "mean_interband_ε2_from_800_to_2500_nm": 3.3}, "structure": {"cell": {"a": 7.002, "b": 4.048, "c": 7.122, "beta": 109.18}, "sites": [["Ca", "1a", 0, 0, 0], ["Ca", "1e", 0.5, 0.5, 0], ["Y", "1f", 0, 0.5, 0.5], ["Sc", "1g", 0.5, 0, 0.5], ["Se", "2m", 0.2542, 0, 0.742], ["Se", "2n", 0.261, 0.5, 0.263]], "relaxed_in": "r²SCAN", "starting_structure": "a calculated one from the Alexandria database"}, "ground_state": {"method": "r²SCAN", "program": "dft", "energy_above_hull_meV_per_atom": 40, "magnetic_order": "none"}, "notes_on_the_results": {"notes": ["The free electrons' plasma energy is 3.99 eV (4.4 along a, 4.3 along b and 3.2 perpendicular to the ab plane). The plasmon is given for light polarised in the direction in which the crystal conducts best. With the transitions between bands, the lowest plasmon lies at 1.94 eV, where that polarisation's ε₁ rises through zero and ε₂, with the free electrons' part, is 1.5.", "Up to 8 eV, the mean ε₂ of the transitions between bands has local peaks of 7.1 at 1.2 eV and 8.2 at 6.0 eV. For light polarised in the direction in which the crystal conducts best, the ε₂ of the transitions between bands is already over 1 at 0.3 eV, the lowest energy that is looked at, so no onset is given. But it falls under 1 higher up. Counting only energies below 5 eV, it stays there longest from 2.04 eV, and that stretch ends at 3.28 eV. It is over 1 at the plasmon, so no clear window, in which it would stay under 1, opens there.", "At 633 nm, by axis, ε is −0.14 + 2.7i at 18° from c, 0.21 + 2.0i at 37° from a and 0.33 + 1.5i along b. Depending on the polarisation, the reflectance runs from 14 to 25%, a contrast of 12 points by the unrounded values.", "Between 0.5 and 5 eV, a small sphere of it in water absorbs with its most prominent peak at 1.52 eV, where its cross-section for each volume is 55 μm² per μm³ and ε is −3.1 + 2.0i for the polarisation that absorbs most. The sphere's plasmon needs ε₁ near −3.5 and a small ε₂.", "From 0.92 eV to 1.02 eV the crystal is hyperbolic: ε₁ is negative for one polarisation and positive for another, and in both larger in size than ε₂. The loss matters least at 0.96 eV, where ε is −14 + 3.2i along b and 6.0 + 4.6i perpendicular to the ab plane. Its lower end is set by the positive ε₁, and just beyond it ε is 2.8 + 3.2i perpendicular to the ab plane. Its upper end is set by the positive ε₁, and just beyond it ε is 9.1 + 9.6i perpendicular to the ab plane."]}, "run_times": {"this_property": ["r²SCAN single point with independent-particle optics (8 atoms, 324 k-points, 128 bands, k·p interpolation between the k-points): 1.8 min on 4 vCPUs (AMD EPYC)."]}}